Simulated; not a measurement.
{"formula": "Bi2CuTiO6", "space_group": "P2_1/c", "property": "relaxed structure and formation energy", "method": {"name": "r²SCAN", "program": "dft", "known_error": "On oxides and halides in our tests, it missed measured formation enthalpies by 0.07 eV per atom and volumes by 1% on average. Its competing phases and elements may have used any of our builds. Put on one zero, their energies agreed within 0.13 meV per atom in nine of ten, but about one magnetic run in fifty ended in another state."}, "notes": ["A learned potential took the relaxation's first steps, and DFT finished it. No distortion of lower symmetry was looked for, except any that an order of spins or orbitals brings, so the crystal may be unstable against one.", "The values with spin–orbit coupling rest on a further run, with no atom moved and the spins started along c. All the others leave it out. In our tests on four compounds of Pb, formation energies lay 0.12 eV per atom below measured enthalpies on average without the coupling, and 0.03 below with it.", "The hull is built from a list of measured and predicted phases of these elements, in the same method. Most of those were relaxed by a learned potential and then loosely by DFT, which in a few left the potential's cell as it was.", "In our tests the cohesive energies of 22 transition metals missed by 0.4 eV per atom on average, and a compound carries its elements' errors in proportion.", "Without spin–orbit coupling, which lowers free atoms of Tl, Pb, Bi and Po, the cohesive energy is too high.", "A label such as O1 counts that element's sites, in the structure's order.", "Our list of phases has no other structure of this formula, so none was compared.", "r²SCAN binds monovalent Cu in oxides too weakly against divalent Cu and the metal, by about 0.1 eV for each Cu atom in our test against measurement. So it makes Cu₂O unstable against CuO and Cu, though the real one is stable.", "Its gap is called direct or indirect in the zone of the magnetic cell, which is twice as large as the crystal's primitive cell and folds its bands.", "r²SCAN can choose the wrong magnetic order, or give one to a crystal that really has none."], "caution": "Some of these results are doubtful; see the notes after them.", "values": {"formation_energy_eV_per_atom": -1.737, "energy_above_hull_meV_per_atom": 88, "cohesive_energy_eV_per_atom": 4.76, "band_gap_eV": 1.29, "gap_is_direct": false, "least_direct_gap_eV": 1.34, "density_g_per_cm3": 8.45, "volume_Å3_per_atom": 12.29, "magnetic_order": "antiferromagnetic", "kind_of_order_is_decided_in_this_method": true, "net_moment_μB_per_formula_unit": 0.0, "formation_energy_with_spin_orbit_eV_per_atom": -1.637, "band_gap_with_spin_orbit_eV": 1.26, "dimensions_of_bonding": 3, "is_polar": false, "nearest_neighbours_Å": {"Ti–O": 1.95, "Cu–O": 1.97, "Bi–O": 2.23}, "neighbours": {"Bi": "7 O at 2.23 to 2.76 Å [2 more O at 3.14 to 3.18 Å]", "Cu": "6 O (2 at 1.97, 2 at 2.02 and 2 at 2.45 Å) [CuO₆ octahedron, uneven bonds, angles 84 to 96°]", "Ti": "6 O (2 at 1.95, 2 at 1.99 and 2 at 2.00 Å) [TiO₆ octahedron]", "O1": "1 Cu at 1.97 Å, 1 Ti at 1.99 Å (Cu–O–Ti 150°) and 3 Bi (1 at 2.38, 1 at 2.70 and 1 at 2.76 Å)", "O2": "1 Ti at 2.00 Å, 1 Cu at 2.02 Å (Ti–O–Cu 144°) and 2 Bi at 2.38 and 2.50 Å", "O3": "1 Ti at 1.95 Å, 2 Bi at 2.23 and 2.38 Å and 1 Cu at 2.45 Å"}, "shortest_distances_of_other_pairs_Å": {"Bi–Cu": 3.2, "Bi–Ti": 3.3, "Bi–Bi": 3.68, "Cu–Ti": 3.82}, "lowest_mixture_of_other_formulas": [{"formula": "Bi4Ti3O12", "space_group": "Aea2", "share_of_atoms": 0.633, "formation_energy_eV_per_atom": -2.29, "structure_is_from": "the Materials Project"}, {"formula": "Bi2CuO4", "space_group": "P4/ncc", "share_of_atoms": 0.233, "formation_energy_eV_per_atom": -1.162, "structure_is_from": "the Materials Project"}, {"formula": "CuO", "space_group": "C2/c", "share_of_atoms": 0.133, "formation_energy_eV_per_atom": -0.771, "structure_is_from": "the Materials Project"}], "energy_above_that_mixture_meV_per_atom": 88}, "structure": {"cell": {"a": 5.309, "b": 5.496, "c": 9.838, "beta": 121.1}, "sites": [["Bi", "4e", 0.2192, 0.0474, 0.7391], ["Cu", "2a", 0, 0, 0], ["Ti", "2d", 0.5, 0, 0.5], ["O", "4e", 0.1579, 0.2044, 0.4568], ["O", "4e", 0.2345, 0.7116, 0.4371], ["O", "4e", 0.3893, 0.0433, 0.2794]], "relaxed_in": "r²SCAN", "before_relaxation": {"source": "a calculated one from the Alexandria database", "space_group": "P2_1/c", "cell": {"a": 5.343, "b": 5.537, "c": 10.033, "beta": 120.47}, "sites": [["Bi", "4e", 0.213, 0.0516, 0.7398], ["Cu", "2a", 0, 0, 0], ["Ti", "2d", 0.5, 0, 0.5], ["O", "4e", 0.1579, 0.2093, 0.4517], ["O", "4e", 0.2245, 0.7135, 0.4307], ["O", "4e", 0.4021, 0.0486, 0.2859]]}}, "notes_on_the_results": {"notes": ["Through its 7 O, Bi shares a face with 1 Cu, edges with 3 Bi, 1 Cu and 3 Ti, and corners with 4 Bi, 2 Cu and 1 Ti. Through its 6 O, Cu shares faces with 2 Bi, edges with 2 Bi, and corners with 4 Bi and 6 Ti. Through its 6 O, Ti shares edges with 6 Bi, and corners with 2 Bi and 6 Cu.", "The formation energy is relative to rhombohedral Bi, fcc Cu, ω-Ti (lower in r²SCAN than its usual form) and O₂ molecules.", "Without a U, the gap in r²SCAN of a compound with moments on an open d shell can be several times too narrow."]}, "run_times": {"relaxation_and_ground_state": ["The learned potential PET-MAD, first guess at the structure, which DFT may not use (20 atoms): 14 s on 4 vCPUs (AMD EPYC).", "r²SCAN single point, 2 runs (20 atoms): 14 s (72 k-points, light settings) and 20 s (36 k-points, spin-polarised) on 4 vCPUs (AMD EPYC).", "r²SCAN single point, 14 runs (spin-polarised): from 9 s (20 atoms, 96 k-points, light settings) to 31 s (40 atoms, 48 k-points, light settings) on 16 vCPUs (AMD EPYC), summing to 4.5 min.", "r²SCAN relaxation (20 atoms, 72 k-points, spin-polarised, 7 steps): 26 s on 16 vCPUs (AMD EPYC).", "r²SCAN single point with band energies, 3 runs (40 atoms, spin-polarised): from 30 s (12 k-points, bands at 12 k-points) to 80 s (100 k-points, bands at 73 k-points) on 16 vCPUs (AMD EPYC), summing to 2.6 min.", "r²SCAN+SOC single point with band energies (40 atoms, 12 k-points, bands at 12 k-points): 67 s on 16 vCPUs (AMD EPYC).", "Together these used 2.4 vCPU-hours."]}}